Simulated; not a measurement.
{"formula": "NiPdF6", "space_group": "R-3", "property": "band gap", "method": {"name": "HSE06, without phonons or spin–orbit coupling", "program": "dft", "known_error": "In our tests on 44 magnetic insulators of 3d metals, HSE06 missed the measured gap, mostly an edge of absorption, by 0.7 eV on average, and was usually too wide."}, "notes": ["The least direct gap is taken within one spin.", "Excitations within a partly filled d shell can absorb light far below this gap.", "Coordinates of k are in the reciprocal axes of the conventional cell.", "The remaining notes are on the crystal's structure and ground state.", "r²SCAN+U can choose the wrong magnetic order, or give one to a crystal that really has none."], "values": {"band_gap_eV": 3.36, "gap_type": "between opposite spins", "valence_top_at": "zone-boundary point k = (0, 0.5, 1)", "conduction_bottom_at": "zone-boundary point k = (0, 0.5, 1)", "least_direct_gap_eV": 3.44, "least_direct_gap_at": "zone-boundary point k = (0, 0.5, 1)", "sizes_of_the_largest_moments_within_atomic_spheres_μB": {"Ni": 1.75}}, "structure": {"cell": {"a": 4.897, "c": 13.542}, "sites": [["Ni", "3a", 0, 0, 0], ["Pd", "3b", 0, 0, 0.5], ["F", "18f", -0.0077, 0.3449, 0.751]], "relaxed_in": "r²SCAN+U (U = 2.4 eV on Ni)", "starting_structure": "a calculated one from the Materials Cloud three-dimensional crystals database, as copied in the data set Massive Atomic Diversity"}, "ground_state": {"method": "r²SCAN+U", "program": "dft", "energy_above_hull_meV_per_atom": 0, "band_gap_eV": 2.14, "magnetic_order": "ferromagnetic"}, "notes_on_the_results": {"notes": ["The valence top is in the minority spin, and the conduction bottom in the other."]}, "run_times": {"this_property": ["HSE06 single point with band energies (8 atoms, 98 k-points, bands at 3 k-points, spin-polarised): 35 s on 16 vCPUs (AMD EPYC)."]}}